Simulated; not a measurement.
{"formula": "MgZnS2", "space_group": "Pmc2_1", "property": "self-trapping of a carrier as a small polaron", "of": {"carrier": "electron"}, "method": {"name": "r²SCAN supercell at one k-point, searched from several distortions in PBEsol, with the carrier's self-interaction avoided by taking its energy from an orbital of the distorted, neutral cell and its forces from a run with a twentieth of it, and corrected for the cell's size", "program": "VASP 6.6.1, with our DFT code for the permittivities, and pydefect 0.10.1 for the correction", "known_error": "In 34 cases in oxides and halides, of which only three were free holes, it agreed with measurement on whether a carrier traps itself."}, "notes": ["A starting distortion around a single atom was calculated for Zn, and for no other element.", "The remaining notes are on the crystal's structure and ground state.", "The gap in r²SCAN is typically 20 to 30% too narrow, by our tests."], "values": {"trapping_energy_eV": 0.0}, "structure": {"cell": {"a": 3.906, "b": 6.795, "c": 6.368}, "sites": [["Mg", "2a", 0, 0.1708, 0], ["Zn", "2b", 0.5, 0.336, 0.5], ["S", "2a", 0, 0.1737, 0.3853], ["S", "2b", 0.5, 0.3434, 0.8679]], "relaxed_in": "r²SCAN", "starting_structure": "a calculated one from the Alexandria database"}, "ground_state": {"method": "r²SCAN", "program": "our DFT code", "energy_above_hull_meV_per_atom": 26, "magnetic_order": "none"}, "notes_on_the_results": {"notes": ["The supercell has 48 atoms, and its images lie 10.1 Å apart. In that cell, at one mean-value k-point, away from Γ, VASP relaxed two starting distortions with PBEsol, in which none bound the electron, and then the likeliest that hadn't stayed localised with r²SCAN. In r²SCAN, at that k-point, the undistorted cell's lowest empty orbital is 59% on S, 34% on Zn and 7% on Mg, counting only what lies within spheres about the atoms, which would miss much of it if it is s-like. The electron's level is the energy of the lowest empty orbital of the distorted, neutral cell.", "A localised electron is only metastable, and costs 0.70 eV more than a free one at the conduction-band bottom. So the trapping energy is given as 0. Its level lies 0.98 eV below that edge, and the distortion costs 1.68 eV.", "36% of its orbital is on one Zn, with 31% in all on three S nearby. The Zn's 4 bonds to S, of 2.34 to 2.36 Å, lengthen by between 0.03 and 0.84 Å. The Zn moves 0.95 Å relative to those neighbours.", "These energies already include pydefect's correction for the cell's small size, mostly for the ions' polarisation beyond it. It lowers the electron's energy by 0.16 eV and deepens its level by 0.32 eV, but those parts depend on the supercell, and only the totals belong to the crystal. The correction uses a high-frequency permittivity of 4.4 to 4.5 by axis, and a static permittivity of 7.1 to 7.6 by axis."]}, "run_times": {"this_property": ["Our DFT code, r²SCAN single point (8 atoms, 54 k-points): 7 s on 4 vCPUs (AMD EPYC).", "Our DFT code, r²SCAN DFPT Γ-point phonons, permittivity and Born charges with their ground state (8 atoms, 54 k-points, further k-points of its own for the field's response): 44 s on 16 vCPUs (Intel Xeon).", "pydefect, finite-size charge corrections, 2 runs: 5 to 6 s each on 4 vCPUs (AMD EPYC)."]}}